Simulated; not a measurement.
{"formula": "MoBrCl3", "space_group": "P-1", "property": "relaxed structure and formation energy", "method": {"name": "r²SCAN+U+rVV10 (U = 2.7 eV on Mo)", "program": "dft", "known_error": "On oxides and halides with a U in our tests, it missed measured formation enthalpies by 0.03 eV per atom and volumes by 2% on average. Its competing phases and elements may have used any of our builds. Put on one zero, their energies agreed within 0.13 meV per atom in nine of ten, but about one magnetic run in fifty ended in another state."}, "notes": ["The hull is built from a list of measured and predicted phases of these elements, in the same method. Most of those were relaxed by a learned potential and then loosely by DFT, which in a few left the potential's cell as it was.", "The energies of the metals with a U, and of O₂, F₂ and Cl₂, each have a shift that is fitted to measured formation enthalpies.", "A label such as Cl1 counts that element's sites, in the structure's order.", "The formation energy is relative to Mo's fitted energy, solid Br₂ and Cl₂'s fitted energy.", "Its gap is called direct or indirect in the zone of the magnetic cell, which is twice as large as the crystal's primitive cell and folds its bands.", "r²SCAN+U+rVV10 can choose the wrong magnetic order, or give one to a crystal that really has none.", "With a U, an order of the d orbitals can distort a crystal far more than it really does."], "caution": "Some of these results are doubtful; see the notes after them.", "values": {"formation_energy_eV_per_atom": -0.921, "energy_above_hull_meV_per_atom": 125, "band_gap_eV": 0.76, "gap_is_direct": false, "least_direct_gap_eV": 0.81, "density_g_per_cm3": 3.63, "volume_Å3_per_atom": 25.81, "magnetic_order": "antiferromagnetic", "kind_of_order_is_decided_in_this_method": true, "net_moment_μB_per_formula_unit": 0.0, "dimensions_of_bonding": 1, "is_polar": false, "nearest_neighbours_Å": {"Mo–Cl": 2.31, "Mo–Br": 2.59}, "neighbours": {"Mo": "4 Cl (2 at 2.31, 1 at 2.44 and 1 at 2.50 Å) and 2 Br at 2.59 and 2.61 Å [MoCl₄Br₂ octahedron, angles 87 to 93°]", "Br": "2 Mo at 2.59 and 2.61 Å (93° apart)", "Cl1": "2 Mo at 2.44 and 2.50 Å (93° apart)", "Cl2": "1 Mo at 2.31 Å", "Cl3": "1 Mo at 2.31 Å"}, "shortest_distances_of_other_pairs_Å": {"Mo–Mo": 3.57}, "lowest_mixture_of_other_formulas": [{"formula": "MoCl3", "space_group": "C2/m", "share_of_atoms": 0.8, "formation_energy_eV_per_atom": -1.308, "structure_is_from": "the Materials Project"}, {"formula": "Br2", "share_of_atoms": 0.2}], "energy_above_that_mixture_meV_per_atom": 125}, "structure": {"cell": {"a": 6.84, "b": 6.981, "c": 6.987, "alpha": 103.51, "beta": 115.74, "gamma": 108.01}, "sites": [["Mo", "2i", 0.2428, 0.0009, 0.2434], ["Br", "2i", 0.4777, 0.1884, 0.7016], ["Cl", "2i", 0.0188, 0.8197, 0.8053], ["Cl", "2i", 0.0362, 0.3, 0.7696], ["Cl", "2i", 0.4679, 0.7028, 0.739]], "relaxed_in": "r²SCAN+U+rVV10 (U = 2.7 eV on Mo)", "before_relaxation": {"source": "a calculated one, made by putting other elements into a structure from the Materials Project or the Crystallography Open Database and relaxing it with the learned potential PET-OMat", "space_group": "C2/m", "cell": {"a": 12.918, "b": 6.727, "c": 8.761, "beta": 130.77}, "sites": [["Mo", "4g", 0, 0.2053, 0], ["Br", "4i", 0.3201, 0, 0.8399], ["Cl", "4i", 0.1968, 0, 0.1751], ["Cl", "8j", 0.0157, 0.2339, 0.2761]]}}, "notes_on_the_results": {"notes": ["DFT reaches this structure both by itself and after a learned potential has taken the relaxation's first steps. No distortion of lower symmetry was looked for, except any that an order of spins or orbitals brings, so the crystal may be unstable against one.", "The crystal's relaxation began in space group C2/m with 10 atoms in the primitive cell, and didn't keep that symmetry.", "Through its 2 Br and 4 Cl, Mo shares edges with 2 Mo.", "The strongest bonds, judged by their lengths, form chains, and the shortest contact between those is Cl–Cl at 3.52 Å.", "No other structure of this formula was found to lie lower.", "Occupations of the d shells' natural orbitals, out of 1 for each spin, with U = 2.7 eV on Mo: Mo, majority 0.98 × 2, 0.47, 0.40 × 2 and minority 0.40, 0.35, 0.22, 0.18, 0.09.", "The electrons with a U may settle in several states, and this is the lowest that a search found in this cell. The orbitals with a U have less symmetry than the starting structure, and the atoms were free to follow.", "A U works against bonds between atoms of Mo or W, and favours moments in their place. In our tests the U stretched the Mo–Mo pairs of four halides 0.6 to 0.7 Å beyond their measured lengths, which r²SCAN alone missed by 0.2 to 0.3. It stretched two other crystals' by 0.2, and left several as they were. In this crystal, atoms of Mo or W have moments, and their polyhedra share edges or faces. Not all such neighbours really bond. But if these do, their moments, their couplings and the gap may be false, and a form with shorter bonds may be more stable.", "The gap in r²SCAN+U+rVV10 may be too narrow, but a U on Mo or W can also open a gap in a crystal that is really a metal."]}, "run_times": {"relaxation_and_ground_state": ["r²SCAN+U+rVV10 single point, 50 runs: from 8 s (10 atoms, 45 k-points, spin-polarised) to 1.8 min (10 atoms, 6×6×6 k-mesh, spin-polarised) on 4 vCPUs, summing to 28 min.", "r²SCAN+U+rVV10 single point, 19 runs (spin-polarised): from 8 s (10 atoms, 32 k-points) to 42 s (20 atoms, 54 k-points, light settings) on 16 vCPUs (AMD EPYC), summing to 5.7 min.", "r²SCAN+U+rVV10 single point, 2 runs (20 atoms, 32 k-points, spin-polarised, light settings): 3 s each on one H100 GPU.", "r²SCAN+U+rVV10 search for the lowest filling of the orbitals, 6 runs (spin-polarised, light settings): from 4.8 min to 9.8 min (both of those: 10 atoms, 16 k-points) on 4 vCPUs, summing to 41 min.", "r²SCAN+U+rVV10 single point, 3 runs (10 atoms, 45 k-points, spin-polarised): 59 s to 2.1 min each on 4 vCPUs (Intel Xeon), summing to 4.5 min.", "r²SCAN+U+rVV10 single point (10 atoms, 45 k-points, spin-polarised): 5 s on one H100 GPU.", "r²SCAN+U+rVV10 relaxation, 4 runs (10 atoms, spin-polarised): from 28 s (32 k-points, 6 steps) to 2.5 min (75 k-points, 9 steps) on 4 vCPUs, summing to 5.3 min.", "r²SCAN+U+rVV10 relaxation, 14 runs (spin-polarised): from 12 s (10 atoms, 45 k-points, 2 steps) to 93 s (20 atoms, 60 k-points, 11 steps) on 16 vCPUs, summing to 10 min.", "r²SCAN+U+rVV10 relaxation, 8 runs (spin-polarised): from 24 s (10 atoms, 6×6×6 k-mesh, 2 steps) to 56 s (20 atoms, 36 k-points, 9 steps) on 16 vCPUs, summing to 5.5 min.", "r²SCAN+U+rVV10 single point, 2 runs (20 atoms, 12 k-points, spin-polarised, light settings): 34 to 40 s each on 4 vCPUs (Intel Xeon).", "r²SCAN+U+rVV10 single point with band energies (20 atoms, 90 k-points, bands at 154 k-points, spin-polarised): 98 s on 16 vCPUs (AMD EPYC).", "r²SCAN+U+rVV10 single point with band energies (20 atoms, 90 k-points, bands at 67 k-points, spin-polarised): 5 s on one H100 GPU.", "Together these used 12 vCPU-hours and 16 s of an H100."]}}